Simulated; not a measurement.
{"step": "Al(CH3CH(CH2)CH3)3* → Al(CH3CH(CH2)CH3)2* + CH3CH(CH2)CH3*", "covered_by": "CO*, 12 in the cell, or 7.3 a nm²", "abbreviations": {"CH3CH(CH2)CH3": "isobutyl, C4H9"}, "face": "NiAl(110)", "about": "Part of a network of reactions for the thermal atomic layer deposition of NiAl on itself. The slab was cut from the crystal at rev-vdW-DF2's lattice (a = 2.881 Å), and is 6.2 Å thick, with its lowest 50% of atoms held and Al and Ni outermost. In rev-vdW-DF2 it had the lowest surface energy of 8 endings of 5 low-index faces that aren't polar, each in its smallest cell, at chemical potentials midway between those of the film's equilibria with its two neighbouring solids. In rev-vdW-DF2's tests of this slab with Cl, CO and an adatom, a finer k-mesh than the energies' moved an energy of adsorption by up to 0.02 eV (1.2%), a wider cell (where the site was the same) by 0.01 eV (1.1%), and more held layers by 0.04 eV (2.9%), where the percentages are of those energies' mean size.", "method": "Plane-wave PAW DFT in our DFT code. rev-vdW-DF2 made the structures and vibrations, from starts that learned potentials proposed, and r²SCAN+rVV10, optB88-vdW and RPBE are single points on those structures. optB88-vdW is close kin to rev-vdW-DF2, so their agreement shows little. RPBE has no dispersion, so it binds large fragments too weakly, to the slab and to each other. A star marks what is adsorbed. Energies are electronic, with no zero-point energy unless they say so. PET-MAD ran with D3 dispersion. The slab is Al56Ni56, with its lowest 56 atoms held, in a cell of 1.64 nm² by 27.5 Å, with a dipole correction. Its k-mesh is 2×2 shifted for structures and 3×3 for energies, which are extrapolated from a Gaussian smearing of 0.2 eV. Each energy had a search for lower electronic states. rev-vdW-DF2's also tested for a magnet, and the other methods have spin only where it found one. In a bond or a structure the slab's atoms are marked (s) and the layer's (l), and z is from the slab's highest atom under the layer alone. Atoms count as bonded within 1.22 times the sum of their covalent radii plus 0.1 Å, and hollows of different stacking aren't told apart. Wavenumbers are with the slab held still, so by the reduced mass the stretch of a bond to one of its atoms is too low, by up to about half where that atom is much the lighter. The layer is held still too, so the stretch of a heavy atom's bond to one of its light atoms can be several times too low. The layer's copies are spectators, and whatever the equation names is added to them. Every structure has that same count, which stay whole on the slab but are arranged anew, and its energy is taken against the layer alone, as its own search arranged it, which needn't be the lowest way. What is added can squeeze the spectators into the rest of a small cell, which can cost more than on a wide face at this coverage. Only a metal atom that is added, bare or in a complex, may bond to spectators, and not if one of its ligands is their like. Any other bond to one counts as another species, and so as another step. Whether such a layer would form, or last at a process's temperature, isn't tested here. Each reactant and product is at its lowest found, in a cell of its own with the whole layer. But Al(CH3CH(CH2)CH3)3* was sought by landing the free molecule, so a lower form may lie behind a barrier. A path may pass through such a form, and the values still count from the given one.", "the_layer_alone_in_rev-vdW-DF2": {"copies_by_their_bonds": {"C to 1 Ni": 12}}, "search": "The learned potential PET-MAD began 18 scans and 40 guesses with the bonds half made, tried tops in 80 further arrangements of the spectators, and refined the lowest. DFT tried 4 of its lowest paths, and a lower one may exist. Moves between sites, of the spectators too, are taken to be faster than the step.", "known_errors": ["Against 15 barriers of small molecules on Ru, Rh, Ir and NiAl, derived from measurements (three are those of functionals that match molecular beams, one of them RPBE), the mean absolute error was 0.41 eV (46% of the mean size) in rev-vdW-DF2, 0.50 (55%) in r²SCAN+rVV10, 0.35 (39%) in optB88-vdW and 0.16 (18%) in RPBE. On average rev-vdW-DF2 put the 7 from the gas 0.56 eV (77%) too low, the 5 splittings on the surface 0.29 eV (31%) too low and the 3 recombinations 0.28 eV (22%) too high. In rev-vdW-DF2, 29 differences between them of over 0.2 eV (0.87 on average) were 58% off, and 86% had the right sign. So rev-vdW-DF2 missed our pass mark (0.2 eV and 25%, with differences under 50% off and 85% right in sign). RPBE met it. Trends between faces are barely tested. No measured case had a halogen, a precursor or a large ligand, or was on Mo or a silicide.", "In all 26 whole reactions that were checked against tabulated enthalpies (of metal halides, carbonyls and RuO₄), all four methods put the way from the gaseous precursor to the film too far uphill, by a mean 1.6 to 1.9 eV a molecule (47% to 57% of the mean size). Their spread doesn't show this error, and how it's shared among the steps is unknown.", "That check is of clean faces. Among spectators only two values were checked, water's binding among O on Ru and CO's barrier to burning among O on Rh (with 0.44 of a layer, against the measured 0.5), and the mean absolute error was 0.18 eV (20% of the mean size) in rev-vdW-DF2, 0.33 (37%) in r²SCAN+rVV10, 0.18 (21%) in optB88-vdW and 0.27 (30%) in RPBE. These are too few for a pass.", "A lower arrangement may exist. A fragment that is no step's reactant has seldom had such a start.", "Of 161 random states and tops on covered faces, a search twice as long from another seed found one lower by over 0.1 eV for 29 (18%), by 1.12 eV at most, and only a higher one for 25. It found one for 1 of the 2 that had none.", "In 14 random cases with no spin in the narrower cells, VASP's r²SCAN+rVV10 gave the saddles' heights over their two ends within 0.008 eV of this program's on average (1.0% of their mean size), and 0.04 eV at worst."], "outcome": "On the lowest proposed path DFT found no saddle, and its start relaxed straight to the products. The top is no stationary point: DFT relaxed it with its reacting coordinates held where PET-MAD's path was highest, and with springs on any other bond within the adsorbate that was about to part.", "top_above_the_reactants_eV": {"covered": {"r²SCAN+rVV10": 0.72, "optB88-vdW": 0.73, "RPBE": 1.53}, "clean": {"rev-vdW-DF2": 0.08, "r²SCAN+rVV10": 0.05, "optB88-vdW": 0.13, "RPBE": 0.24}}, "top_above_the_free_molecule_eV": {"covered": {"r²SCAN+rVV10": -0.07, "optB88-vdW": -0.3, "RPBE": 2.61, "signs": "differ, but only by RPBE's"}, "clean": {"rev-vdW-DF2": -1.17, "r²SCAN+rVV10": -1.33, "optB88-vdW": -1.23, "RPBE": 0.86}}, "rates": {"about": "By transition-state theory, at kT/h over the highest in free energy of the top and the two sides, with no tunnelling, diffusion or count of equivalent paths. Where two fragments meet, a constant is per site, and is to be multiplied by both coverages. The adsorbate's atoms vibrate harmonically on a rigid slab, with imaginary modes and those under 50 cm⁻¹ raised to that, which understates the entropy of what is loosely bound. They leave out the layer's own vibrations and the entropy of its arrangements. The products apart have no energy here, so no rise to them is counted.", "°C": [200, 300, 400], "forward": {"rev-vdW-DF2_zero_point_change_to_the_top_eV": 0.06, "rev-vdW-DF2_prefactor_over_the_top_at_300_°C_per_s": "1.1e+11", "log10_rate_constant_per_s": {"rev-vdW-DF2": [3.0, 4.4, 5.4], "r²SCAN+rVV10": [2.7, 4.2, 5.2], "optB88-vdW": [2.7, 4.2, 5.2], "RPBE": [-5.9, -2.9, -0.9], "range": [8.9, 7.3, 6.3], "range_without_RPBE": [0.3, 0.2, 0.2]}}, "from_the_gas": {"about": "Of an ideal gas that is trapped at every collision, and then either leaves or takes this step, on 15 sites a nm². It assumes a free way to where the path begins, which may be a ready hole in the layer, so the real chance may be orders of magnitude lower.", "collisions_per_site_and_s_at_10_Pa": [5700.0, 5200.0, 4800.0], "log10_chance_per_collision_if_the_way_in_is_free": {"rev-vdW-DF2": [-9.4, -9.0, -8.8], "r²SCAN+rVV10": [-8.3, -8.1, -8.0], "optB88-vdW": [-5.9, -6.2, -6.3], "RPBE": [-36.8, -31.7, -28.1], "range": [30.9, 25.5, 21.8], "range_without_RPBE": [3.5, 2.8, 2.5]}}}, "in_rev-vdW-DF2": {"apart": {"Al(CH3CH(CH2)CH3)3*": "it lies clear of the slab; Al to a spectator's O"}, "along_the_path": {"top": {"eV_against_the_top_on_the_structures_mesh": 0.0, "parting_Al1–C28_Å": 3.51, "bonded": "C to 1 Ni; Al to a spectator's O"}, "after": {"eV_against_the_top_on_the_structures_mesh": -0.05, "parting_Al1–C28_Å": 3.16, "bonded": "C to 1 Ni; Al to a spectator's O"}}, "at_the_top": {"bonds_to_the_slab_Å": {"C28–Ni(s)": [2.06]}, "own_bonds_Å": {"Al1–C2": 1.97, "C2–C5": 1.54, "C5–C7": 1.53, "C5–C11": 1.53, "Al1–C15": 1.97, "C15–C18": 1.54, "C18–C20": 1.53, "C18–C24": 1.53, "C28–C31": 1.55, "C31–C33": 1.53, "C31–C37": 1.53}, "bader_charge_e": 0.67, "bader_charges_e": {"Al1": 2.26, "C2": -0.7, "C5": 0.09, "C7": 0.02, "C11": 0.02, "C15": -0.69, "C18": 0.09, "C20": 0.03, "C24": 0.01, "C28": -0.25, "C31": 0.06, "C33": 0.02, "C37": 0.03}, "work_function_eV": {"the_layer_alone": 5.47, "with_it": 4.73}, "wavenumbers_cm-1": "37 53 55 58 64 79 84 91 104 120 124 129 130 149 153 169 193 225 226 241 254 284 298 305 316 347 354 370 373 376 382 477 491 527 556 562 611 644 677 788 793 799 887 897 898 922 937 942 945 948 951 983 1005 1014 1015 1028 1035 1104 1149 1152 1157 1164 1171 1174 1192 1193 1268 1284 1300 1307 1321 1322 1344 1350 1352 1363 1366 1369 1385 1387 1398 1423 1428 1432 1435 1442 1443 1444 1446 1451 1452 1457 1458 2820 2883 2885 2898 2921 2925 2929 2930 2931 2936 2939 2950 2965 2970 2980 2987 2994 2995 2997 3000 3002 3004 3018 3023 3025 3026 3027", "to_the_nearest_spectators_Å": ["Al1–O(l) 1.79", "H32–C(l) 2.48", "H26–O(l) 2.55"], "structure_Å": "Al1 0.00 0.00 4.14; C2 1.40 1.29 4.66; H3 0.89 2.27 4.71; H4 2.11 1.40 3.82; C5 2.18 1.09 5.98; H6 2.97 1.86 6.00; C7 1.29 1.33 7.20; H8 1.88 1.28 8.13; H9 0.82 2.33 7.16; H10 0.49 0.58 7.28; C11 2.88 -0.27 6.06; H12 3.44 -0.36 7.00; H13 3.58 -0.42 5.23; H14 2.15 -1.10 6.04; C15 -0.84 -1.29 5.37; H16 -0.26 -1.15 6.30; H17 -0.67 -2.33 5.08; C18 -2.34 -1.06 5.65; H19 -2.59 -1.49 6.63; C20 -3.19 -1.79 4.61; H21 -2.87 -1.53 3.58; H22 -4.25 -1.54 4.70; H23 -3.08 -2.88 4.72; C24 -2.65 0.44 5.72; H25 -2.07 0.93 6.52; H26 -2.43 0.95 4.76; H27 -3.72 0.63 5.92; C28 0.37 -2.76 2.01; H29 0.97 -1.90 2.36; H30 -0.69 -2.53 2.21; C31 0.75 -4.03 2.82; H32 1.27 -4.77 2.18; C33 -0.50 -4.73 3.36; H34 -1.16 -5.05 2.54; H35 -1.09 -4.06 4.00; H36 -0.24 -5.63 3.95; C37 1.74 -3.70 3.94; H38 2.01 -4.61 4.50; H39 2.67 -3.27 3.54; H40 1.31 -2.98 4.64; Ni(s) 0.73 -2.20 0.06; O(l) -0.70 0.18 2.50; C(l) 3.54 -5.61 1.65; O(l) -3.97 0.65 2.76"}}, "notes": ["Al(CH3CH(CH2)CH3)3* is bound differently on the clean face (Al to 2 Al and 2 Ni; C to 1 Al), so the two faces' values are of unlike states.", "The two faces' tops are bound in unlike ways, so their difference includes a change of path.", "In RPBE the reactant lies above the free molecule at this structure, so barriers and rates from that state mean little there."], "doubts": ["The barrier to getting through the layer from the gas has no estimate here, and may be what limits this step.", "Some of these results are doubtful; see the notes after them."], "notes_on_the_results": {"doubts": ["On PET-MAD 6 of 56 starts of Al(CH3CH(CH2)CH3)3* broke up, so it may split where it reaches the slab, as most of those starts put it in a ready hole in the layer. Its state is only the lowest that stayed whole.", "In rev-vdW-DF2 3 of 5 starts of Al(CH3CH(CH2)CH3)3* on the clean face didn't stay as they were. The lowest of those became Al(CH3CH(CH2)CH3)2* + CH3CH(CH2)CH3*, 0.05 eV below the given state, which may be short-lived.", "Another path has a saddle in rev-vdW-DF2, at +0.35 eV from this top."]}, "run_times": ["a search for a fragment's layers with the learned potential PET-MAD (168 atoms): 5,834 s on 16 vCPUs (AMD EPYC).", "anneals by molecular dynamics, and relaxations with a learned potential, and not DFT (136 atoms): 125 s on one shared H100.", "relaxations with a learned potential, and not DFT (136 atoms): 2 s on one shared H100.", "rev-vdW-DF2 relaxation of a slab in our DFT code, 4 runs (136 atoms): 277 to 2,005 s each on 16 vCPUs (AMD EPYC, Intel Xeon).", "rev-vdW-DF2 single point on a slab in our DFT code, with a search for lower electronic states, 4 runs (136 to 176 atoms): 95 to 797 s each on 16 vCPUs (AMD EPYC, Intel Xeon).", "a search for a fragment's poses with the learned potential PET-MAD (152 atoms): 2,747 s on 16 vCPUs (AMD EPYC).", "a search for a step's saddles with the learned potential PET-MAD, 2 runs (152 to 176 atoms): 1,728 to 4,586 s each on 16 vCPUs (AMD EPYC).", "a search for a fragment's poses among spectators with the learned potential PET-MAD (176 atoms): 2,763 s on 16 vCPUs (AMD EPYC).", "rev-vdW-DF2 search for a saddle and its ends in our DFT code, with the learned potential PET-MAD choosing the steps (176 atoms): 4,307 s on 16 vCPUs (Intel Xeon).", "r²SCAN+rVV10 single point on a slab in our DFT code, with a search for lower electronic states, 2 runs (136 to 176 atoms): 419 to 644 s each on 16 vCPUs (AMD EPYC, Intel Xeon).", "optB88-vdW single point on a slab in our DFT code, with a search for lower electronic states, 2 runs (136 to 176 atoms): 183 to 339 s each on 16 vCPUs (Intel Xeon).", "RPBE single point on a slab in our DFT code, with a search for lower electronic states, 2 runs (136 to 176 atoms): 152 to 168 s each on 16 vCPUs (Intel Xeon).", "rev-vdW-DF2 force constants of an adsorbate by finite differences in our DFT code, 7 runs (176 atoms): 946 to 5,302 s each on 16 vCPUs (AMD EPYC, Intel Xeon)."]}